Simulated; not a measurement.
{"formula": "TiNi5Ga2", "space_group": "I4/mmm", "property": "optical response and colour of a metal", "method": {"name": "r²SCAN", "program": "dft", "known_error": "In our tests on 21 metals, its reflectance near 633 nm missed the measured one by 4 percentage points in the median, but by 19 to 28 in copper, TiN and AuAl₂, and in an earlier test by 38 in VN."}, "notes": ["The spectrum is that of independent particles, without local fields or spin–orbit coupling. The free electrons' damping isn't calculated, but taken as 0.1 eV. The transitions between bands are smeared by 0.1 eV, and their lifetimes, which would smooth peaks and dips, are left out.", "A reflectance is a flat surface's at normal incidence, and the colour is that of its mirror reflection in daylight. They and ε are means over polarisations. The film is free-standing and has that mean ε, and the sunlight is AM1.5G. The sphere is far smaller than the wavelength, and a value for a range is a mean over photon energy.", "The lowest plasmon is taken as the first energy at which ε₁ rises through zero with an ε₂ under 2, or under 5 if that zero is sharp. The strongest peak of energy loss can lie far higher. Over 8 eV ε₁ often grazes zero, so the plasmon can be many eV wide, and another zero could have counted. Its energy hasn't been tested against measurement."], "structure": {"cell": {"a": 3.688, "c": 13.723}, "sites": [["Ti", "2a", 0, 0, 0], ["Ni", "2b", 0, 0, 0.5], ["Ni", "8g", 0, 0.5, 0.1263], ["Ga", "4e", 0, 0, 0.2528]], "relaxed_in": "r²SCAN", "starting_structure": "a calculated one from the Alexandria database"}, "values": {"unscreened_plasma_energy_of_free_electrons_eV": 3.34, "least_unscreened_plasma_energy_over_polarisations_eV": 3.18, "polarisation_of_plasmon_and_onset": "none, as they are those of the mean ε", "lowest_plasmon_eV": 15.23, "interband_onset_eV": null, "reflectance_percent": {"450 nm": 60, "550 nm": 61, "633 nm": 63, "650 nm": 63}, "permittivity_at_633_nm": {"ε1": -2.8, "ε2": 32}, "interband_ε2": {"0.5 eV": 29, "0.75 eV": 46, "1 eV": 37, "1.25 eV": 31, "1.5 eV": 47, "2 eV": 32, "3 eV": 15, "5 eV": 9.9}, "plasmonic_quality_−ε1/ε2_at_633_nm": 0.09, "colour_CIELAB": {"L*": 83, "a*": 3, "b*": 1, "C*": 3}, "sunlight_absorbed_by_an_opaque_piece_percent": 39, "daylight_through_a_10_nm_film_percent": 16, "width_of_hyperbolic_range_eV": 0.0, "absorption_of_a_small_sphere_in_water_um2_per_um3": {"400 to 700 nm": 11, "700 to 1350 nm": 3.3}, "mean_interband_ε2_from_800_to_2500_nm": 38}, "ground_state": {"method": "r²SCAN", "program": "dft", "energy_above_hull_meV_per_atom": 35, "magnetic_order": "none"}, "notes_on_the_results": {"notes": ["The free electrons' plasma energy is 3.34 eV (3.4 across c and 3.2 along c). The mean ε₁ first rises through zero at 0.44 eV, but with an ε₂ of 40 that is too damped to count as a plasmon. The lowest zero that is sharp, or has little loss, is the plasmon at 15.23 eV.", "Up to 8 eV, the mean ε₂ of the transitions between bands has local peaks of 45 at 0.8 eV, 50 at 1.6 eV and 12 at 4.6 eV. It is already over 1 at 0.3 eV, the lowest energy that is looked at, so no onset is given. A clear window, in which it stays under 1 just above the plasmon, is looked for only where the plasmon lies under 5 eV.", "At 633 nm, by axis, ε is 9.4 + 30i across c and −27 + 36i along c. Depending on the polarisation, it reflects 57% across c and 77% along c, a contrast of 20 points.", "The absorption of a small sphere of it in water has no strong, clear peak between 0.5 and 5 eV, but rises to 55 μm² per μm³ by 5 eV. The sphere's plasmon needs ε₁ near −3.5 and a small ε₂.", "From 4.10 eV to 4.56 eV, ε₁ is negative for one polarisation and positive for another, and that is the widest of several such stretches. But to count as hyperbolic it has to be larger in size than ε₂ in both, and no such range is 0.05 eV wide. Within that stretch it comes nearest at 4.36 eV, where ε is 2.3 + 11i across c and −2.9 + 9.1i along c."]}, "run_times": {"this_property": ["r²SCAN single point with independent-particle optics (8 atoms, 800 k-points, 400-point k-mesh for the optics, 126 bands, k·p interpolation between the k-points): 2.1 min on 4 vCPUs (Intel Xeon)."]}}